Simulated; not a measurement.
{"formula": "Zr2Ni2IrPtAl2", "space_group": "P-4m2", "property": "orbital make-up of the electronic states", "method": {"name": "r²SCAN, with Löwdin's projections of the states", "program": "our DFT code", "known_error": "In our tests on 61 crystals, our DFT code and VASP agreed within 0.05 eV on a centre and 1 point on a share nine times in ten, but another choice of orbitals often changes a share by 10 to 60% of itself, and typically moves a centre by 0.1 eV, or by 0.3 for an early metal's d and 0.7 for a metal's p."}, "notes": ["Our DFT code projects the states on free atoms' orbitals, made orthogonal by Löwdin's method, and our own script averages over energy, so counts and shares are approximate.", "A shell's centre is the mean energy of the middle 80% of its filled states, over all its element's atoms, and its marks are the means around their 10% and 90% points. Its count includes its share of the bonds, so a formally empty shell has one too.", "Energies are from the Fermi level, and states are counted down to −12 eV, or −17 for Zr 4d and Al 3p. A shell may have gaps between its marks, so its centre is a mean and needn't be a level. Weight in a distant band can pull a mark far out, and the centre too.", "Densities of states are of both spins, and are converged to about 5%, except beside narrow peaks and in dips. Those at the Fermi level are averaged over about 0.1 eV, so beside a steep edge they take in its tail.", "The rest of the states lies in shells that aren't named, such as most elements' outer s, or in no orbital, as between the atoms. Most metals' empty p shells aren't projected on, so their neighbours' counts and shares take in part of that weight.", "These states are calculated without spin–orbit coupling, which would split Ir 5d and Pt 5d."], "caution": "The crystal's structure or ground state is in some doubt; see the notes after the results.", "values": {"filled_shells": {"Zr 4d": {"electrons_per_atom": 3.1, "centre_eV": -3.32, "lower_mark_eV": -6.0, "upper_mark_eV": -0.7}, "Ni 3d": {"electrons_per_atom": 8.8, "centre_eV": -2.2, "lower_mark_eV": -3.6, "upper_mark_eV": -1.0}, "Ir 5d": {"electrons_per_atom": 8.0, "centre_eV": -3.5, "lower_mark_eV": -5.1, "upper_mark_eV": -1.6}, "Pt 5d": {"electrons_per_atom": 8.9, "centre_eV": -4.42, "lower_mark_eV": -5.8, "upper_mark_eV": -2.4}, "Al 3p": {"electrons_per_atom": 2.5, "centre_eV": -3.74, "lower_mark_eV": -6.3, "upper_mark_eV": -0.8}}, "states_at_the_fermi_level_per_eV_per_atom": 0.35, "mean_states_per_eV_per_atom_in_ranges_from_the_fermi_level": {"−1.5 to 0 eV": 0.5, "−0.3 to 0 eV": 0.47, "0 to 0.3 eV": 0.52, "0 to 1.5 eV": 0.42}, "shares_at_the_fermi_level_percent": {"Ni 3d": 38, "Zr 4d": 23, "Al 3p": 13, "Ir 5d": 11, "Pt 5d": 6, "the rest": 9}, "states_at_the_fermi_level_per_eV_per_atom_of_its_element": {"Zr 4d": 0.33, "Ni 3d": 0.53, "Ir 5d": 0.31, "Pt 5d": 0.16, "Al 3p": 0.18}}, "structure": {"cell": {"a": 4.383, "c": 6.397}, "sites": [["Zr", "2g", 0, 0.5, 0.2484], ["Ni", "1a", 0, 0, 0], ["Ni", "1c", 0.5, 0.5, 0.5], ["Ir", "1b", 0.5, 0.5, 0], ["Pt", "1d", 0, 0, 0.5], ["Al", "2g", 0, 0.5, 0.7542]], "relaxed_in": "r²SCAN", "starting_structure": "a calculated one from the Open Quantum Materials Database"}, "ground_state": {"method": "r²SCAN", "program": "our DFT code", "energy_above_hull_meV_per_atom": 67, "magnetic_order": "antiferromagnetic"}, "notes_on_the_results": {"notes": ["Within 1.5 eV of the Fermi level the density of states, per eV and atom and averaged over about 0.1 eV, is highest (0.78) at −0.70 eV. It stays above half of that from −0.93 to −0.08 eV. Within 1.5 eV of the Fermi level it is lowest (0.22) at +0.90 eV.", "The remaining notes are on the crystal's structure and ground state.", "Only some starts reach its moments, and DFT often gives such a metal moments that the real one lacks, so this one's may not be real."]}, "run_times": {"this_property": ["Our DFT code, r²SCAN single point with density of states (16 atoms, 192 k-points, 1,320-point k-mesh for the density of states, spin-polarised): 3.2 min on 16 vCPUs (AMD EPYC)."]}}